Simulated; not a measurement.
{"film": "amorphous In–Ga–Zn oxide (In:Ga:Zn = 5:1:3)", "defect": "one H in an oxygen vacancy", "series": "Single H atoms in oxygen vacancies in amorphous In–Ga–Zn oxide (In:Ga:Zn = 5:1:3), from site to site", "method": "Plane-wave PAW DFT in our DFT code, at the one k-point (¼, ¼, ¼) and at the film's own fixed lattice. r²SCAN found the structures, with the middle of a smooth cutoff at 330 eV in the searches and then at 540 eV. HSE06, DD-PBE0 and HISS are single points at those structures, at 510 eV. DD-PBE0 has 1/ε∞ = 0.255 of exact exchange, by the film's calculated ε∞, and HISS is a double range-separated hybrid. An even number of electrons was relaxed without spin, and then tested for a lower magnetic state in r²SCAN, but in the hybrids only at saddles with a narrow gap. \"HSE06, relaxed\" is no single point, but has each structure converged again in HSE06. At each charge DFT relaxed starting structures about the site, and for a full shell that stayed there a learned potential proposed more. The lowest form at the site was taken, which needn't be the lowest in the cell. Where hops were searched, it then settled, step by step, into any lower minimum that it reaches with its electrons kept, either over less than 0.2 eV or, if that minimum is no hop away, by a way no higher than its lowest hop. Values are for the settled form unless they say otherwise. Only forms with the H on metal were searched, and a hydroxyl beside trapped electrons may lie lower. Further electrons count as the defect's if a metal within 4.2 Å of the H has a good share of them, so their trap may be a new bond beside it. Some starts at −1 moved metals or an O by 1 to 3 Å to make room for one, and how fast such a form arises is unknown. The learned potential followed up only the first round of those starts, and only where that gave a new or lower form. A formation energy has the Fermi level at the conduction edge, counts O from ½O₂ and H from ½H₂ at rest, and has Kumagai and Oba's correction for a charge's images. A level (q/q′) is the Fermi level at which those charges tie. Levels are counted from the same method's conduction edge in the perfect cell, with its atoms at rest, so a negative one is in the gap and a positive one in the band. That edge is at Γ, from a 2×2×2 mesh. Electrons that spread over more than a quarter of the atoms are the band's, and give no value. Atoms' shares and charges, lengths and harmonic wavenumbers are r²SCAN's. A free energy adds the ideal gas and three modes for each atom that comes or goes, and no other change in the film's vibrations or edges. To see whether the glass itself had relaxed, each full shell's form was undone, with any missing O put back in the best of up to 25 holes. A form one hop away wasn't, and may include such a gain. It's the end of one of the lowest few hops, and others may end lower. In, Ga and Zn count as bonded to O within 2.65, 2.35 and 2.5 Å, and to H within 2.45, 2.2 and 2.25. A bond to O is broken or made if it passes that by 0.15 Å on both sides. Coordinates are in Å from the O, the vacant site, the H or the middle of two H.", "film's_making": "The film is modelled by 6 cubic, periodic and stoichiometric cells of 168 atoms, with no surface and no hydrogen of their own. A learned potential cooled each from a melt, at 10 K/ps from 1,900 to 700 K, at no pressure. 2 more of this film's cells were dropped for beginning to crystallise. r²SCAN relaxed the cells to zero pressure, though a cube keeps a shear stress of about 1 GPa, and aged them: it put a vacancy (neutral, and +2) or a proton at each O, or a hydride beside each metal atom, relaxed, undid that and relaxed again, and kept any form that was over 0.04 eV lower with no O–O or metal–metal bond. A wider search can still find lower ones. A sputtered or ALD film isn't made so, and its structure may differ.", "known_errors": "At 34 sites r²SCAN's search was repeated with twice the effort and another seed. Of their 60 forms, 49 kept their energy within 0.05 eV. Seven came out lower, by up to 0.4 eV (about 30% of r²SCAN's gap), and four higher, by up to 0.75. Forms in five compositions were relaxed again in cells eight times as large, in r²SCAN at the lower cutoff and with no new search. Some bare vacancies then gave their electrons to the band, and fell by 0.4 to 1.5 eV (30% of r²SCAN's gap or more), so the small cell can hold forms that a film wouldn't. They were all three neutral ones whose filled level lay within 0.3 eV of the conduction edge, three of 13 from there to 0.7, and seven of nine at +1 within 0.6, but none of 13 deeper forms. With electrons kept at the defect, 39 levels moved by 0.05 eV (root mean square; 4% of that gap), and 81 formation energies by 0.06, but 20 others, in which more than five atoms move over 0.5 Å, by 0.18 (15%). At the same structures, 16 r²SCAN levels differed in VASP by 0.04 eV, and 40 formation energies by 0.07 (root mean squares; 3 and 5% of the gap). From each method's conduction edge, 29 levels lay on average 0.57 eV higher in r²SCAN than in the RPA with G₀W₀'s edge, and 0.40 higher in HSE06 (19 and 14% of G₀W₀'s gap). DD-PBE0's and HISS's differed from the RPA's by 2 and 5% of it (root mean squares), though their gaps are 17% wider. Those tests were made before starts that rearrange the film were added at −1. With about twice the starts, that form's energy then stayed within 0.05 eV at 11 of 16 sites, fell at two, by up to 0.7 eV (about half of r²SCAN's gap), and rose at three, by up to 0.5. In cells eight times as large, 20 forms with two electrons trapped beside one H were relaxed again too. Five of the nine whose filled level lay over r²SCAN's conduction edge or within 0.3 eV of it gave them to the band, but none of 11 deeper ones. With their electrons kept, their levels moved by 0.05 eV (root mean square; 3% of r²SCAN's gap). ", "lab_check": "We found no measured thermodynamic level or formation energy of this defect in an amorphous film, so those and their trends with composition are unchecked. In crystalline ZnO, r²SCAN makes H on an O site a shallow donor, as is observed. Five of hydrogen's harmonic wavenumbers in crystalline ZnO and In₂O₃ were 5.3% from measured ones in r²SCAN (root mean square, with the stretches' anharmonicity taken out), which just misses our bar of 5%. This defect's two were 8% low and 5% high. HSE06's gap of amorphous InGaZnO₄ is 21% under measured ones, and DD-PBE0's and HISS's are 8 to 9% over.", "cell": {"atoms": "In40 Ga8 Zn24 O96", "side_Å": 12.89, "film's_density_g/cm³": 6.31}, "site": "cell 1, site 118 (In3Zn), an O that was chosen at random, apart from its cell's others", "that_O_in_the_perfect_film": {"its_metals_(and_how_many_O_each_has)": "Zn at 1.86 Å (4 O), In at 2.17 Å (6 O), In at 2.21 Å (6 O), In at 2.23 Å (6 O)", "Bader_charge_e": -1.28, "electron's_potential_energy_over_the_mean_at_O_eV": -0.16, "atoms_within_3.5_Å_xyz": "O 0.00 0.00 0.00; Zn -1.45 -0.41 -1.08; In -0.57 1.72 1.21; In 0.88 -1.07 1.72; In 1.77 -0.20 -1.34; O 2.62 -0.23 0.60; O 0.07 0.21 -2.72; O 1.10 1.01 2.44; O -1.72 0.47 2.31; O 1.29 -2.25 -1.55; O -0.86 -2.25 2.06; O 0.70 3.09 0.04; O -2.20 -2.31 -0.91; O -2.33 2.60 0.06"}, "cell's_gap_eV": {"r²SCAN": 1.08, "HSE06": 2.11, "DD-PBE0": 2.85, "HISS": 3.04, "HSE06, relaxed": 2.16}, "calculated_static_permittivity_in_the_correction": 14.3, "charges": [{"charge": "+1", "starting_structures": "28", "hydrogen_is": "H on metal", "hydrogen": [{"nearest_O_Å": 2.656, "its_metals": "Zn at 1.60 Å (3 O), In at 2.05 Å (5 O)", "Bader_charge_e": -0.46}], "from_the_chosen_site_Å": 0.32, "film's_change": {"furthest_move": "Zn by 0.51 Å", "move_over_0.5_Å": "1 Zn", "bonds_broken": "2 Zn–O", "bonds_made": "1 In–O and 1 Zn–O"}, "atoms_within_3.5_Å_xyz": "H 0.00 0.00 0.00; Zn -1.12 -0.55 -1.01; In -0.34 1.59 1.24; In 1.26 -1.28 1.76; O 0.41 0.06 -2.62; In 2.26 -0.40 -1.52; O -1.45 0.37 2.37; O -0.56 -2.20 1.67; O 2.77 -0.37 0.50; O 1.37 0.82 2.40; O 0.95 2.87 0.05; O 1.58 -2.37 -1.46; O -2.52 0.21 -1.98; O -1.89 -2.42 -0.96; O -2.06 2.51 0.09; In -2.49 -1.35 1.99", "H's_wavenumbers_cm⁻¹": [1598, 848, 650], "formation_energy_eV": {"r²SCAN": 2.91, "HSE06": 2.91, "DD-PBE0": 3.24, "HISS": 3.53, "HSE06, relaxed": 2.95}, "of_which_the_images'_correction_in_r²SCAN_eV": 0.1, "to_add_for_a_free_energy_eV": {"for its H, against 0.05 bar of H₂": {"100 °C": 0.31, "250 °C": 0.43}, "note": "Those two gases can't be in equilibrium together. In H₂, water sets a far lower potential for O, which wasn't calculated."}}, {"charge": "0", "starting_structures": "9, of which 5 gave electrons to the conduction band", "hydrogen_is": "H on metal", "hydrogen": [{"nearest_O_Å": 2.649, "its_metals": "Zn at 1.62 Å (3 O), In at 1.98 Å (4 O)", "Bader_charge_e": -0.46}], "trapped_electrons": {"of_the_highest_filled_level": "In with 4 O has 16% (and gains 0.41 e), In with 4 O has 11% (and gains 0.23 e), In with 5 O has 6% (and gains 0.15 e)", "closest_of_those_metals": "In–In at 3.23 Å, against 3.13 in the perfect film"}, "from_the_chosen_site_Å": 0.39, "film's_change": {"furthest_move": "O by 2.86 Å", "move_over_0.5_Å": "5 O and 3 Zn", "bonds_broken": "7 In–O and 4 Zn–O", "bonds_made": "4 In–O, 1 Ga–O and 4 Zn–O"}, "trapped_electrons'_Kohn–Sham_level_eV": {"r²SCAN": 0.07, "HSE06": -0.34, "DD-PBE0": -1.01, "HISS": -0.83, "HSE06, relaxed": -0.42}, "formation_energy_eV": {"r²SCAN": 4.67, "HSE06": 4.65, "DD-PBE0": 4.69, "HISS": 5.31, "HSE06, relaxed": 4.67}}, {"charge": "−1", "starting_structures": "104, of which 83 gave electrons to the conduction band, 2 trapped their charge elsewhere in the film and 3 went to another place or bonding", "hydrogen_is": "H on metal", "hydrogen": [{"nearest_O_Å": 2.551, "its_metals": "Zn at 1.60 Å (3 O), In at 2.24 Å (4 O)", "Bader_charge_e": -0.48}], "trapped_electrons": {"of_the_highest_filled_level": "In with 4 O has 19% (and gains 0.71 e), In with 4 O has 12% (and gains 0.38 e)", "closest_of_those_metals": "In–In at 3.10 Å, against 3.78 in the perfect film"}, "from_the_chosen_site_Å": 0.19, "film's_change": {"furthest_move": "O by 2.88 Å", "move_over_0.5_Å": "4 O and 3 Zn", "bonds_broken": "7 In–O and 4 Zn–O", "bonds_made": "4 In–O, 1 Ga–O and 4 Zn–O"}, "atoms_within_3.5_Å_xyz": "H 0.00 0.00 0.00; Zn -1.22 -0.48 -0.92; In -0.81 1.40 1.56; In 2.05 -0.40 -1.36; In 1.12 -1.33 1.87; O 0.25 0.06 -2.54; O 2.63 -0.38 0.65; O 1.10 0.75 2.53; O -0.77 -2.12 1.81; O 0.65 2.88 0.28; O 1.34 -2.37 -1.29; O -2.66 0.38 -1.76; O -2.12 -2.31 -0.85; In -2.61 -1.08 1.99; O -2.28 2.61 0.30", "H's_wavenumbers_cm⁻¹": [1548, 772, 558], "trapped_electrons'_Kohn–Sham_level_eV": {"r²SCAN": -0.03, "HSE06": -0.54, "DD-PBE0": -1.22, "HISS": -1.03, "HSE06, relaxed": -0.63}, "formation_energy_eV": {"r²SCAN": 5.0, "HSE06": 4.75, "DD-PBE0": 4.46, "HISS": 5.06, "HSE06, relaxed": 4.73}, "of_which_the_images'_correction_in_r²SCAN_eV": 0.03, "to_add_for_a_free_energy_eV": {"note": "Those two gases can't be in equilibrium together. In H₂, water sets a far lower potential for O, which wasn't calculated."}}], "level_(+1/−1)_from_the_conduction_edge_eV": {"r²SCAN": 1.05, "HSE06": 0.92, "DD-PBE0": 0.61, "HISS": 0.76, "HSE06, relaxed": 0.89}, "stable_charge_at_the_conduction_edge,_before_any_hop": {"r²SCAN": "+1", "HSE06": "+1", "DD-PBE0": "+1", "HISS": "+1", "HSE06, relaxed": "+1"}, "those_methods_agree_on_it": true, "formation_energy_of_this_site's_vacancy_with_no_H,_before_any_settling_elsewhere,_by_charge_eV": {"+2": {"r²SCAN": 3.32, "HSE06": 3.38, "DD-PBE0": 4.04, "HISS": 4.37, "HSE06, relaxed": 3.45}, "0": {"r²SCAN": 3.82, "HSE06": 3.64, "DD-PBE0": 3.67, "HISS": 4.2, "HSE06, relaxed": 3.64}}, "energy_of_filling_it_from_H₂,_for_each_H,_with_electrons_at_the_conduction_edge_eV": {"from charge 0 to +1": {"r²SCAN": -0.91, "HSE06": -0.73, "DD-PBE0": -0.44, "HISS": -0.67, "HSE06, relaxed": -0.69}, "from charge +2 to +1": {"r²SCAN": -0.41, "HSE06": -0.47, "DD-PBE0": -0.8, "HISS": -0.83, "HSE06, relaxed": -0.51}}, "notes": ["At charge 0, in r²SCAN, HSE06 and relaxed HSE06, the highest filled level lies over the conduction edge or within 0.6 eV of it, so in a larger cell the band may take its electrons.", "At charge −1, in r²SCAN, the highest filled level lies over the conduction edge or within 0.3 eV of it, so in a larger cell the band may take its electrons.", "At charge −1, the film doesn't go back once the defect is undone, but in r²SCAN stays 0.72 eV over where it began."], "note_on_the_runs": "A run of rough relaxations has up to four, with the time of all and the steps of the longest.", "run_times": ["rough r²SCAN relaxations of a search, in our DFT code, 14 runs (168 atoms): 58 to 360 s each on 8 vCPUs (AMD EPYC, Intel Xeon).", "relaxations with a learned potential, and not DFT (168 atoms): 6 s on one shared H100.", "rough r²SCAN relaxations of a search, in our DFT code, 47 runs (168 atoms): 77 to 1,930 s each on 4 vCPUs (AMD EPYC, AMD EPYC 9755, Intel Xeon).", "r²SCAN relaxation and single point, in our DFT code, 5 runs (168 atoms): 255 to 550 s each on 8 vCPUs (AMD EPYC, AMD EPYC 9755).", "single points in HSE06, DD-PBE0, HISS, with the search for lower states, in our DFT code, 2 runs (168 atoms): 40 to 57 s each on one H200.", "HSE06 relaxation and single point, in our DFT code, 2 runs (168 atoms): 23 to 28 s each on one H200.", "r²SCAN force constants by finite differences, in our DFT code, 3 runs (168 atoms): 232 to 301 s each on 8 vCPUs (AMD EPYC, AMD EPYC 9755, Intel Xeon).", "single points in HSE06, DD-PBE0, HISS, with the search for lower states, in our DFT code, 2 runs (168 atoms): 39 to 96 s each on one H100.", "HSE06 relaxation and single point, in our DFT code, 2 runs (168 atoms): 32 to 44 s each on one H100.", "the molecule O₂ in each method, in our DFT code (2 atoms): 43 s on one H200.", "the molecule H₂ in each method, in our DFT code (2 atoms): 44 s on one H200.", "r²SCAN relaxation and single point, in our DFT code (168 atoms): 18 s on one H200.", "single points in r²SCAN, HSE06, DD-PBE0, HISS, with the search for lower states, in our DFT code (168 atoms): 125 s on one H100.", "single points in HSE06, with the search for lower states, in our DFT code (168 atoms): 44 s on one H200."]}